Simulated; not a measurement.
{"formula": "Pr3Si2S8Cl", "space_group": "C2/c", "property": "effective masses", "method": {"name": "r²SCAN without spin–orbit coupling or phonons, as the bare bands' conductivity masses, averaged over each edge's carriers at 300 K", "program": "Our DFT code and BoltzTraP2 26.3.1", "known_error": "We have no test with 4f electrons in the core, and in our tests against HSE06 with spin–orbit coupling, r²SCAN's mean masses were 8% off for the electrons of 12 semiconductors and 13% off for the holes of nine, which were mostly too light."}, "notes": ["A carrier's mass is the harmonic mean over directions.", "The distance to the next band is the least at one k-point, among the states within 0.1 eV of the edge.", "Real 4f levels, which are left out, can lie within the gap, and then take the place of a band edge.", "Coordinates of k are in the reciprocal axes of the conventional cell.", "The remaining notes are on the crystal's structure and ground state.", "Pr is calculated as trivalent, with its 4f electrons held in the core, so their moment and levels are left out. Its PAW file is pslibrary's, regenerated with an added f projector that was set by agreement with VASP.", "The gap in r²SCAN is usually too narrow, but the 4f levels that are left out, above all Pr's and Tb's, can really lie inside a wide gap, and make the real one narrower still."], "structure": {"cell": {"a": 15.709, "b": 7.717, "c": 11.068, "beta": 96.81}, "sites": [["Pr", "4e", 0, 0.1164, 0.25], ["Pr", "8f", 0.1937, 0.3788, 0.6867], ["Si", "8f", 0.1604, 0.0319, 0.031], ["S", "8f", 0.0657, 0.1554, 0.5536], ["S", "8f", 0.1465, 0.249, 0.1425], ["S", "8f", 0.1482, 0.0897, 0.843], ["S", "8f", 0.2158, 0.4267, 0.4155], ["Cl", "4e", 0, 0.4945, 0.25]], "relaxed_in": "r²SCAN", "starting_structure": "a measured one from the Crystallography Open Database"}, "values": {"electron_mass_mₑ": 1.8, "electron_masses_by_direction_mₑ": {"at 4° from the normal to the ab plane": 1.4, "along b": 1.8, "at 4° from a": 2.4}, "electron_density_of_states_mass_mₑ": 2.8, "effective_density_of_conduction_states_at_300_K_per_cm3": 1.2e+20, "conduction_bottom_at": "near k = (0.33, 0.03, 0.44)", "distance_to_the_next_conduction_band_eV": 0.0, "hole_mass_mₑ": 2.5, "hole_masses_by_direction_mₑ": {"at 5° from a": 1.5, "along b": 2.9, "at 5° from the normal to the ab plane": 4.8}, "hole_density_of_states_mass_mₑ": 6.7, "effective_density_of_valence_states_at_300_K_per_cm3": 4.3e+20, "valence_top_at": "zone-boundary point k = (0.5, 0.5, −0.5)", "distance_to_the_next_valence_band_eV": 0.0}, "ground_state": {"method": "r²SCAN", "program": "our DFT code", "energy_above_hull_meV_per_atom": 0, "magnetic_order_without_4f_moments": "none"}, "run_times": {"this_property": ["Our DFT code, r²SCAN single point with band energies, 6 runs (28 atoms, 18 k-points): from 13 s (bands at 31 k-points) to 73 s (bands at 320 k-points) on 16 vCPUs (AMD EPYC), summing to 4.3 min.", "Our DFT code, r²SCAN single point with band energies (28 atoms, 18 k-points, bands at 2 k-points): 17 s on 4 vCPUs (AMD EPYC).", "BoltzTraP2, band interpolation and Boltzmann transport (28 atoms, 11 bands, 561 irreducible k-points): 22 s on 4 vCPUs (Intel Xeon).", "Together these used 72 vCPU-minutes."]}}